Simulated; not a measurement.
{"formula": "RaB4S7", "space_group": "Pmn2_1", "property": "electric field gradients and quadrupole couplings", "method": {"name": "r²SCAN", "program": "dft", "known_error": "In our tests on 74 crystals, 83 quadrupole couplings of various elements lay typically 10% from the measured ones, and within 25% four times in five, though small ones can be far off."}, "notes": ["The gradients are for atoms at rest. Vzz is the tensor's principal value of largest size. A coupling is the size of eQVzz/h, for the isotope's tabulated quadrupole moment Q (Stone, IAEA, INDC(NDS)-0833, 2021). A site's number counts its element's sites in the structure's order.", "We haven't compared a gradient at Ra with measurement, so the known error doesn't cover it.", "The values leave out spin–orbit coupling.", "The remaining notes are on the crystal's structure and ground state.", "Nearly all the compounds of Ra from which the hull is built are copies of like elements' compounds, so a missing competing phase is likelier than usual.", "The gap in r²SCAN is typically 20 to 30% too narrow, by our tests."], "caution": "Some of these results are doubtful; see the notes after them.", "values": {"sites": {"Ra": {"Vzz_1e21_V_per_m2": 5.43, "asymmetry": 0.68}, "B1": {"Vzz_1e21_V_per_m2": 0.47, "asymmetry": 0.41, "Vzz_axis": "towards a neighbouring S", "isotope": "11B", "quadrupole_coupling_size_MHz": 0.46, "highest_NQR_line_MHz": 0.237}, "B2": {"Vzz_1e21_V_per_m2": 0.83, "asymmetry": 0.95, "Vzz_axis": "at 83° to its shortest bond (to S)", "isotope": "11B", "quadrupole_coupling_size_MHz": 0.817, "highest_NQR_line_MHz": 0.465}, "S1": {"Vzz_1e21_V_per_m2": -15.4, "asymmetry": 0.95, "isotope": "33S", "quadrupole_coupling_size_MHz": 25.8, "highest_NQR_line_MHz": 14.7}, "S2": {"Vzz_1e21_V_per_m2": -13.9, "asymmetry": 0.99, "isotope": "33S", "quadrupole_coupling_size_MHz": 23.3, "highest_NQR_line_MHz": 13.4}, "S3": {"Vzz_1e21_V_per_m2": 13.5, "asymmetry": 0.92, "isotope": "33S", "quadrupole_coupling_size_MHz": 22.6, "highest_NQR_line_MHz": 12.8}, "S4": {"Vzz_1e21_V_per_m2": -15.7, "asymmetry": 0.08, "isotope": "33S", "quadrupole_coupling_size_MHz": 26.3, "highest_NQR_line_MHz": 13.2}}}, "structure": {"cell": {"a": 13.525, "b": 5.623, "c": 5.416}, "sites": [["Ra", "2a", 0, 0.2038, 0], ["B", "4b", 0.1248, 0.6714, 0.4098], ["B", "4b", 0.2482, 0.176, 0.4343], ["S", "2a", 0, 0.8018, 0.5272], ["S", "4b", 0.1297, 0.7145, 0.0575], ["S", "4b", 0.1305, 0.3438, 0.506], ["S", "4b", 0.2353, 0.8481, 0.5584]], "relaxed_in": "r²SCAN", "starting_structure": "a guess, made by putting other elements into another crystal's structure, with its cell estimated from like compounds, by learned potentials and a fit to DFT's volumes"}, "ground_state": {"method": "r²SCAN", "program": "dft", "energy_above_hull_meV_per_atom": 23, "magnetic_order": "none"}, "notes_on_the_results": {"notes": ["By Löwdin's projections, B1's p orbital along the axis of Vzz holds 0.75 electrons, and the two across it 0.79 each on average; B2's p orbital along the axis of Vzz holds 0.72 electrons, and the two across it 0.80 each on average. These counts move charge from anions to cations, so they compare only between sites with like neighbours, and to about 0.03 electron. In our tests an imbalance of under 0.2 electron followed the gradient poorly.", "Where the asymmetry is near 1, Vzz's sign and axis say little."]}, "run_times": {"this_property": ["r²SCAN single point with electric field gradients (24 atoms, 100 k-points): 7 s on 16 vCPUs (AMD EPYC).", "r²SCAN single point (24 atoms, 100 k-points): 50 s on 16 vCPUs (Intel Xeon).", "Together these used 15 vCPU-minutes."]}}